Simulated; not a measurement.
{"formula": "CrNiIr2", "space_group": "Pmmm", "property": "orbital make-up of the electronic states", "method": {"name": "r²SCAN, with Löwdin's projections of the states", "program": "our DFT code", "known_error": "In our tests on 61 crystals, our DFT code and VASP agreed within 0.05 eV on a centre and 1 point on a share nine times in ten, but another choice of orbitals often changes a share by 10 to 60% of itself, and typically moves a centre by 0.1 eV, or by 0.3 for an early metal's d and 0.7 for a metal's p."}, "notes": ["Our DFT code projects the states on free atoms' orbitals, made orthogonal by Löwdin's method, and our own script averages over energy, so counts and shares are approximate.", "A shell's centre is the mean energy of the middle 80% of its filled states, over all its element's atoms, and its marks are the means around their 10% and 90% points. Its count includes its share of the bonds, so a formally empty shell has one too.", "Energies are from the Fermi level, and states are counted down to −12 eV, or −17 for Cr 3d. A shell may have gaps between its marks, so its centre is a mean and needn't be a level. Weight in a distant band can pull a mark far out, and the centre too.", "Densities of states are of both spins, and are converged to about 5%, except beside narrow peaks and in dips. Those at the Fermi level are averaged over about 0.1 eV, so beside a steep edge they take in its tail.", "The rest of the states lies in shells that aren't named, such as most elements' outer s, or in no orbital, as between the atoms. Most metals' empty p shells aren't projected on, so their neighbours' counts and shares take in part of that weight.", "These states are calculated without spin–orbit coupling, which would split Ir 5d.", "The remaining notes are on the crystal's structure and ground state.", "r²SCAN puts the magnetic metals Cr, Fe and Co too low in energy beside many of their compounds, so one that has been made can seem unstable, most of all where that element is among its competing phases.", "r²SCAN can give a metal moments that are too large, or that the real one lacks, and can choose the wrong order."], "caution": "The crystal's structure or ground state is in some doubt; see the notes after the results.", "structure": {"cell": {"a": 2.679, "b": 3.621, "c": 5.333}, "sites": [["Cr", "1a", 0, 0, 0], ["Ni", "1c", 0, 0, 0.5], ["Ir", "2t", 0.5, 0.5, 0.2524]], "relaxed_in": "r²SCAN", "starting_structure": "a calculated one from the Alexandria database"}, "values": {"filled_shells": {"Cr 3d": {"electrons_per_atom": 5.0, "centre_eV": -2.33, "lower_mark_eV": -5.3, "upper_mark_eV": -0.5}, "Ni 3d": {"electrons_per_atom": 8.7, "centre_eV": -2.17, "lower_mark_eV": -4.5, "upper_mark_eV": -0.6}, "Ir 5d": {"electrons_per_atom": 7.9, "centre_eV": -3.47, "lower_mark_eV": -5.9, "upper_mark_eV": -0.8}}, "states_at_the_fermi_level_per_eV_per_atom": 1.08, "mean_states_per_eV_per_atom_in_ranges_from_the_fermi_level": {"−1.5 to 0 eV": 1.4, "−0.3 to 0 eV": 1.15, "0 to 0.3 eV": 0.97, "0 to 1.5 eV": 0.76}, "shares_at_the_fermi_level_percent": {"Ir 5d": 42, "Ni 3d": 30, "Cr 3d": 20, "the rest": 8}, "states_at_the_fermi_level_per_eV_per_atom_of_its_element": {"Cr 3d": 0.88, "Ni 3d": 1.28, "Ir 5d": 0.9}}, "ground_state": {"method": "r²SCAN", "program": "our DFT code", "energy_above_hull_meV_per_atom": 83, "magnetic_order": "ferrimagnetic", "kind_of_order_is_decided_in_this_method": false}, "notes_on_the_results": {"notes": ["Within 1.5 eV of the Fermi level the density of states, per eV and atom and averaged over about 0.1 eV, is highest (1.67) at −1.30 eV. Within 1.5 eV of the Fermi level it is lowest (0.51) at +0.75 eV.", "The remaining notes are on the crystal's structure and ground state.", "The magnetic order is undecided, since the lowest states are too close to rank with confidence."]}, "run_times": {"this_property": ["Our DFT code, r²SCAN single point with density of states (8 atoms, 448 k-points, 2,925-point k-mesh for the density of states, spin-polarised): 58 s on 16 vCPUs (AMD EPYC)."]}}